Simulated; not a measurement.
{"formula": "Mo2Ni3Si", "space_group": "P6_3/mmc", "property": "Bader charges", "method": {"name": "r²SCAN, with Bader's analysis of the density", "program": "our DFT code", "known_error": "In our tests on over 100 crystals, our DFT code's and VASP's mean charges of an element differed by 0.01 e in the median, and by about 0.3 e at most, in perchlorates, where our DFT code's match a calculation with all the electrons."}, "notes": ["A Bader charge is not an oxidation state: in a salt it's usually smaller, and in an alloy it also counts how the atoms share the space.", "Our own script averages the atoms' charges, and gives any maximum of the density on a bond between two like atoms of a non-metal or metalloid to those atoms.", "Electrons between the atoms, as in an electride, count as an atom's unless the density has a maximum there."], "caution": "The crystal's structure or ground state is in some doubt; see the notes after the results.", "structure": {"cell": {"a": 4.725, "c": 7.468}, "sites": [["Mo", "4f", "1/3", "2/3", 0.0661], ["Ni", "6h", 0.8304, 0.6608, 0.25], ["Si", "2a", 0, 0, 0]], "relaxed_in": "r²SCAN", "starting_structure": "a calculated one from the Materials Project"}, "values": {"mean_charges_e": {"Mo": 0.6, "Ni": -0.44, "Si": 0.12}, "mean_basin_volumes_Å3": {"Mo": 13.9, "Ni": 11.0, "Si": 11.3}}, "ground_state": {"method": "r²SCAN", "program": "our DFT code", "energy_above_hull_meV_per_atom": 7, "magnetic_order": "antiferromagnetic", "kind_of_order_is_decided_in_this_method": false}, "notes_on_the_results": {"notes": ["The remaining notes are on the crystal's structure and ground state.", "The crystal lies 7 meV per atom above another structure of this formula, one from our own calculations in space group R-3m.", "The magnetic order is undecided, since the lowest states are too close to rank with confidence. DFT often gives a metal weak moments that the real one lacks, so this one's may not be real."]}, "run_times": {"this_property": ["Our DFT code, r²SCAN single point with Bader charges (24 atoms, 484 k-points, spin-polarised): 60 s on 16 vCPUs (AMD EPYC)."]}}